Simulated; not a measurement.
{"material": "amorphous Ge₀.₆Al₀.₄O₁.₈ on GaN", "family": "amorphous insulators on GaN and silicon carbide", "design": {"channel": "GaN", "host": "Ge", "guest": "Al", "share": 0.4, "nitrogen": 0}, "what": "one cell of amorphous Ge₀.₆Al₀.₄O₁.₈", "formula": "Al16Ge24O72", "method": "Quenched from the melt with the learned potential PET-MAD, which also gave the vibrations, and relaxed with its cell in r²SCAN (our DFT code). The gap with vibrations is from one snapshot, so its difference from the gap at rest is noisy. A gap is at Γ. It passes over one filled level for every 20 anions, and up to as many empty ones that are spread over fewer than ten atoms. The optical permittivity is from r²SCAN in VASP.", "check_against_measurements": {"summary": "Barriers for holes were compared with 18 photoemission values from three groups, mostly of simple oxides on GaN. A change of insulator within one group's values was 0.63 eV off, against 1.03 eV for predicting no change, but among the metal oxides alone it was hardly better than predicting no change. Barriers for electrons failed the same check (1.6 eV off, no better than no change), and oxynitrides, the interface's own dipole and the other properties are unchecked.", "properties": {"barrier for holes": {"bar": "missed, with an error in a change of 0.63 eV, where 0.5 was allowed and predicting no change gives 1.03", "least_change_taken_as_resolved": "0.65 eV"}}, "failed": {"barrier for electrons": "an error in a change of 1.63 eV, against a bar of 0.50 and 1.60 for predicting no change"}}, "known_limit": "Against 12 measured cases on GaN and SiC, ten of this method's conduction edges were within about 0.8 eV, as often high as low. MgO's was about 3 eV too low, and that of an oxide of Al and Ti 1.5 eV too high. So a change in the barrier for electrons between insulators was no better than predicting none.", "caveats": ["By our own rule, a cell is partly crystallised if its cations' strongest Bragg peak is over half a perfect crystal's. Glassy ones have 0.15 to 0.4 of it, and some lie between.", "The hybrid's gaps of these glasses can miss those of real films by about 2 eV either way. Silica's is 9.9 eV against a measured 8.9 (Afanas'ev and Stesmans, 2000), and MgO's barriers on GaN are 2.3 eV for holes and 0.1 for electrons, against a measured 1.2 and 2.8 (Supardan and colleagues, 2019)."], "quench_ps": 14.7, "partly_crystallised": false, "density_g_cm3": 3.343, "optical_permittivity_zz": 2.561, "gap_ev": {"r2scan": 3.226, "hse06": 4.411, "dielectric_dependent_pbe0": 6.647, "dielectric_dependent_pbe0_with_vibrations": 6.326}, "cations": {"Al": {"anions_around": 4.25, "median_bond_angstrom": 1.768}, "Ge": {"anions_around": 4.125, "median_bond_angstrom": 1.75}}, "largest_force_left_ev_angstrom": 0.036, "structure_from_learned_potential": {"lattice_angstrom": [[11.819, 0.0, 0.0], [0.0, 11.819, 0.0], [0.0, 0.0, 11.819]], "sites_fractional": [["O", 0.8565, 0.3746, 0.2876], ["Al", 0.6355, 0.6831, 0.1714], ["Al", 0.0231, 0.4505, 0.0974], ["Al", 0.7096, 0.9586, 0.5419], ["Ge", 0.3838, 0.1066, 0.8106], ["O", 0.6713, 0.2065, 0.7129], ["O", 0.2494, 0.7155, 0.5765], ["O", 0.432, 0.0772, 0.4405], ["Ge", 0.7929, 0.7468, 0.7026], ["O", 0.1614, 0.9001, 0.6838], ["O", 0.4212, 0.2635, 0.2561], ["Ge", 0.253, 0.0192, 0.1409], ["Al", 0.9939, 0.7129, 0.1751], ["O", 0.2078, 0.0702, 0.4994], ["O", 0.5173, 0.052, 0.8468], ["O", 0.2619, 0.0331, 0.8488], ["O", 0.4486, 0.3338, 0.5002], ["O", 0.8287, 0.0416, 0.5565], ["O", 0.2882, 0.0657, 0.2806], ["Al", 0.2442, 0.796, 0.2714], ["Ge", 0.3747, 0.6073, 0.1216], ["Ge", 0.9644, 0.6248, 0.5297], ["Al", 0.1367, 0.2309, 0.0656], ["Al", 0.2984, 0.9779, 0.4278], ["O", 0.5379, 0.0332, 0.244], ["O", 0.4857, 0.5718, 0.8528], ["Ge", 0.3026, 0.367, 0.4909], ["O", 0.9585, 0.5586, 0.1859], ["O", 0.7316, 0.5962, 0.2486], ["Al", 0.139, 0.0149, 0.7699], ["O", 0.09, 0.7473, 0.2786], ["Ge", 0.9397, 0.2792, 0.9115], ["O", 0.0869, 0.1339, 0.7024], ["O", 0.8401, 0.6171, 0.6231], ["O", 0.2411, 0.3662, 0.3538], ["O", 0.5167, 0.6232, 0.1046], ["Ge", 0.8486, 0.5258, 0.2881], ["O", 0.6563, 0.9642, 0.3993], ["Ge", 0.1313, 0.1703, 0.5669], ["O", 0.1021, 0.5215, 0.003], ["Ge", 0.4048, 0.2038, 0.0274], ["O", 0.3547, 0.4605, 0.1409], ["Ge", 0.8727, 0.0157, 0.8948], ["Ge", 0.5338, 0.8977, 0.3191], ["O", 0.1087, 0.7349, 0.8425], ["O", 0.0051, 0.1933, 0.4853], ["O", 0.1319, 0.0888, 0.0942], ["O", 0.5975, 0.7784, 0.2759], ["Ge", 0.5656, 0.4111, 0.4522], ["Ge", 0.7923, 0.8673, 0.1182], ["O", 0.7448, 0.8263, 0.5951], ["O", 0.0693, 0.552, 0.6037], ["O", 0.0105, 0.9599, 0.8479], ["O", 0.8748, 0.7626, 0.82], ["O", 0.2805, 0.2635, 0.0918], ["Ge", 0.7312, 0.3157, 0.7804], ["O", 0.3912, 0.14, 0.6691], ["O", 0.2058, 0.2996, 0.5766], ["O", 0.8808, 0.7959, 0.2095], ["O", 0.5959, 0.0115, 0.6245], ["O", 0.7008, 0.305, 0.9248], ["O", 0.6794, 0.4516, 0.7395], ["O", 0.3805, 0.0645, 0.0702], ["O", 0.1987, 0.8701, 0.3969], ["O", 0.8821, 0.3265, 0.7841], ["O", 0.5498, 0.4368, 0.3077], ["O", 0.8831, 0.9025, 0.995], ["Al", 0.6999, 0.552, 0.6284], ["Ge", 0.7415, 0.4114, 0.0181], ["Ge", 0.3619, 0.6445, 0.8366], ["O", 0.9877, 0.7632, 0.5021], ["O", 0.8859, 0.1479, 0.9556], ["O", 0.6713, 0.6617, 0.7368], ["O", 0.7577, 0.9997, 0.8098], ["O", 0.0803, 0.277, 0.9388], ["O", 0.6949, 0.3307, 0.4714], ["Al", 0.0533, 0.842, 0.3945], ["Ge", 0.7644, 0.2806, 0.3513], ["Ge", 0.922, 0.0767, 0.451], ["Ge", 0.2136, 0.583, 0.6256], ["O", 0.8967, 0.3818, 0.0254], ["O", 0.6966, 0.7707, 0.067], ["O", 0.2419, 0.8757, 0.1448], ["O", 0.6492, 0.2198, 0.2702], ["O", 0.3703, 0.7781, 0.7741], ["O", 0.3929, 0.8733, 0.3468], ["O", 0.3027, 0.5056, 0.5383], ["O", 0.5261, 0.2758, 0.0653], ["O", 0.3786, 0.2346, 0.8879], ["O", 0.7201, 0.5416, 0.9566], ["Al", 0.6294, 0.5646, 0.8451], ["Al", 0.4549, 0.0439, 0.5816], ["Al", 0.1448, 0.6498, 0.9593], ["Ge", 0.9946, 0.8108, 0.9001], ["O", 0.0371, 0.7397, 0.0339], ["O", 0.3717, 0.9177, 0.5726], ["O", 0.301, 0.667, 0.229], ["O", 0.605, 0.5331, 0.5225], ["O", 0.8176, 0.1405, 0.3509], ["O", 0.9781, 0.9668, 0.3767], ["Al", 0.6345, 0.0698, 0.7603], ["Al", 0.4251, 0.1205, 0.3003], ["O", 0.2544, 0.5643, 0.7694], ["O", 0.7552, 0.9996, 0.1653], ["Al", 0.6888, 0.0636, 0.2781], ["Ge", 0.2859, 0.8321, 0.659], ["Ge", 0.2769, 0.3578, 0.2124], ["Ge", 0.5563, 0.3284, 0.2019], ["O", 0.906, 0.5437, 0.4222], ["O", 0.3012, 0.6494, 0.9813], ["O", 0.1123, 0.3478, 0.1643], ["O", 0.6823, 0.3991, 0.1477]]}, "structure_after_r2scan": {"lattice_angstrom": [[11.531, 0.051, -0.248], [0.051, 12.011, 0.277], [-0.248, 0.277, 11.942]], "sites_fractional": [["O", 0.8566, 0.3747, 0.2892], ["Al", 0.6369, 0.6921, 0.1713], ["Al", 0.0191, 0.4504, 0.1061], ["Al", 0.7131, 0.9636, 0.5432], ["Ge", 0.3859, 0.0952, 0.8131], ["O", 0.6545, 0.2151, 0.7164], ["O", 0.2505, 0.7121, 0.5778], ["O", 0.4329, 0.0739, 0.4406], ["Ge", 0.7911, 0.7442, 0.7019], ["O", 0.1576, 0.8957, 0.6801], ["O", 0.4153, 0.2651, 0.2579], ["Ge", 0.2494, 0.0211, 0.1409], ["Al", 0.9946, 0.7085, 0.1784], ["O", 0.2091, 0.0662, 0.4942], ["O", 0.5253, 0.0424, 0.8463], ["O", 0.2658, 0.0182, 0.8506], ["O", 0.4528, 0.3322, 0.5011], ["O", 0.8381, 0.0396, 0.5545], ["O", 0.2855, 0.066, 0.2786], ["Al", 0.2489, 0.7958, 0.2743], ["Ge", 0.3759, 0.609, 0.1253], ["Ge", 0.9615, 0.6212, 0.5296], ["Al", 0.1357, 0.2371, 0.0659], ["Al", 0.2976, 0.9754, 0.4241], ["O", 0.5356, 0.0387, 0.2445], ["O", 0.485, 0.5713, 0.8622], ["Ge", 0.3043, 0.372, 0.4889], ["O", 0.9583, 0.556, 0.1927], ["O", 0.7306, 0.6002, 0.2522], ["Al", 0.1408, 0.0055, 0.7663], ["O", 0.0956, 0.7397, 0.2819], ["Ge", 0.936, 0.2844, 0.9155], ["O", 0.0954, 0.1275, 0.6951], ["O", 0.8402, 0.6192, 0.626], ["O", 0.2476, 0.3875, 0.3494], ["O", 0.5183, 0.6307, 0.1042], ["Ge", 0.8477, 0.5229, 0.2934], ["O", 0.6616, 0.9652, 0.3988], ["Ge", 0.1389, 0.1658, 0.5616], ["O", 0.0977, 0.5227, 0.0136], ["Ge", 0.3998, 0.2053, 0.0236], ["O", 0.359, 0.4636, 0.1438], ["Ge", 0.8812, 0.0233, 0.8971], ["Ge", 0.5383, 0.9012, 0.3187], ["O", 0.0991, 0.735, 0.8473], ["O", 0.0086, 0.1888, 0.4759], ["O", 0.127, 0.0961, 0.0914], ["O", 0.6028, 0.7896, 0.2682], ["Ge", 0.5719, 0.4043, 0.4499], ["Ge", 0.7935, 0.8728, 0.1196], ["O", 0.744, 0.8294, 0.5947], ["O", 0.0708, 0.5474, 0.6062], ["O", 0.0136, 0.9586, 0.8492], ["O", 0.8611, 0.7668, 0.8271], ["O", 0.2815, 0.2748, 0.0832], ["Ge", 0.7174, 0.3189, 0.7846], ["O", 0.3851, 0.1272, 0.6703], ["O", 0.2089, 0.295, 0.5668], ["O", 0.887, 0.7986, 0.2129], ["O", 0.6001, 0.0172, 0.6226], ["O", 0.693, 0.3083, 0.9283], ["O", 0.6691, 0.4555, 0.7396], ["O", 0.3759, 0.0681, 0.0712], ["O", 0.1984, 0.8688, 0.3934], ["O", 0.8718, 0.3299, 0.7874], ["O", 0.551, 0.4322, 0.3061], ["O", 0.8843, 0.9074, 0.9967], ["Al", 0.6971, 0.5536, 0.6275], ["Ge", 0.7375, 0.4128, 0.0172], ["Ge", 0.3581, 0.6445, 0.8434], ["O", 0.9845, 0.7562, 0.4927], ["O", 0.8916, 0.15, 0.9596], ["O", 0.6653, 0.6607, 0.728], ["O", 0.769, 0.0139, 0.8025], ["O", 0.0814, 0.2878, 0.9367], ["O", 0.7009, 0.3185, 0.4704], ["Al", 0.0506, 0.8358, 0.3867], ["Ge", 0.7682, 0.2762, 0.3516], ["Ge", 0.9291, 0.0703, 0.4475], ["Ge", 0.218, 0.5793, 0.6286], ["O", 0.8949, 0.378, 0.0312], ["O", 0.6995, 0.7767, 0.0661], ["O", 0.237, 0.8802, 0.1484], ["O", 0.6491, 0.2224, 0.2669], ["O", 0.369, 0.7756, 0.7766], ["O", 0.3964, 0.8732, 0.348], ["O", 0.3076, 0.5014, 0.5487], ["O", 0.5221, 0.275, 0.0682], ["O", 0.3793, 0.2238, 0.8809], ["O", 0.7287, 0.542, 0.9491], ["Al", 0.6286, 0.5662, 0.8402], ["Al", 0.451, 0.0399, 0.5827], ["Al", 0.1382, 0.6491, 0.9656], ["Ge", 0.9877, 0.8121, 0.9044], ["O", 0.0338, 0.737, 0.0382], ["O", 0.3728, 0.9123, 0.5716], ["O", 0.3081, 0.6712, 0.2291], ["O", 0.6143, 0.5251, 0.5128], ["O", 0.8212, 0.1379, 0.3457], ["O", 0.9763, 0.9627, 0.3733], ["Al", 0.636, 0.0737, 0.7566], ["Al", 0.424, 0.1222, 0.3019], ["O", 0.2529, 0.5636, 0.774], ["O", 0.7534, 0.0009, 0.1646], ["Al", 0.6915, 0.0662, 0.274], ["Ge", 0.2839, 0.8281, 0.6561], ["Ge", 0.2807, 0.358, 0.2122], ["Ge", 0.5533, 0.3328, 0.1992], ["O", 0.9013, 0.5352, 0.4305], ["O", 0.2975, 0.6497, 0.9838], ["O", 0.1137, 0.3434, 0.1685], ["O", 0.6747, 0.409, 0.1427]]}, "run_times": ["r²SCAN and HSE06 on the channel's crystal in our DFT code (4 atoms): 11 s on 16 vCPUs (Intel Xeon).", "melt, quench and vibrations of the glass with PET-MAD, 6 runs (112 atoms): 2,410 to 2,509 s each on 4 vCPUs (AMD EPYC).", "r²SCAN relaxation of the glass in our DFT code, 6 runs (112 atoms): 117 to 485 s each on 16 vCPUs (AMD EPYC, Intel Xeon).", "levels of the glass in our DFT code, once with HSE06 and twice with dielectric-dependent PBE0, 6 runs (112 atoms): 287 to 1,444 s each on 16 vCPUs (AMD EPYC, Intel Xeon).", "melt and quench of the insulator on the channel with PET-MAD, 10 runs (303 atoms): 729 to 2,668 s each on 16 vCPUs (AMD EPYC, Intel Xeon).", "r²SCAN relaxation of the stack in our DFT code, 10 runs (393 atoms): 358 to 1,176 s each on 16 vCPUs (AMD EPYC, Intel Xeon)."]}